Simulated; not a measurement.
{"material": "amorphous Si₇₇P₂₃ oxide", "nominal_atomic_percent": {"O": 67.9, "P": 7.38, "Si": 24.72}, "how_its_cells_were_made": "The learned potential PET-MAD-S 1.6 cooled 6 melts of about 102 atoms (starting temperature 4200 to 4500 K) at 92 to 99 K/ps, with its pressure corrected to DFT's, to 45% of their starting temperature, and then to 300 K in a few ps. VASP, in r²SCAN+rVV10 without spin, then relaxed each glass's atoms and volume at 0 K. Springs kept the hot anions from pairing. So fast a quench leaves more disorder than a real glass has, and the composition may really crystallise or unmix.", "cell": "Number 2 of 6. One cell's values scatter about the glass's.", "atoms_in_the_cell": {"O": 70, "P": 8, "Si": 25}, "structure": {"method": "A learned potential's quench, last relaxed in r²SCAN+rVV10 by our DFT code.", "cubic_cell_side_angstrom": 11.545, "positions_angstrom": {"O": [[6.55, 4.21, 1.72], [1.07, 10.7, 3.9], [0.83, 3.87, 4.69], [7.1, 9.15, 8.17], [9.56, 0.29, 4.54], [6.34, 1.37, 0.77], [8.05, 0.2, 9.48], [1.17, 9.06, 5.84], [5.58, 8.93, 3.6], [2.23, 2.1, 6.16], [1.32, 0.59, 10.75], [3.13, 10.21, 10.89], [7.62, 4.04, 4.03], [7.33, 2.38, 8.58], [5.39, 5.55, 6.27], [0.72, 5.66, 9.18], [6.03, 2.16, 3.21], [1.26, 4.64, 7.02], [6.33, 11.53, 7.51], [3.71, 7.17, 1.28], [10.55, 10.57, 6.67], [2.09, 3.62, 10.03], [9.45, 9.78, 9.4], [6.74, 4.22, 10.67], [5.31, 9.32, 6.2], [4.58, 9.78, 8.64], [1.88, 11.17, 1.51], [0.39, 6.99, 1.45], [10.8, 3.71, 8.36], [11.47, 8.45, 7.73], [2.25, 5.1, 1.64], [2.45, 6.02, 10.89], [7.01, 8.87, 1.42], [4.41, 4.87, 0.36], [8.04, 6.59, 4.44], [8.18, 9.14, 3.82], [1.39, 8.3, 3.48], [10.75, 5.99, 7.24], [9.93, 4.84, 4.9], [10.27, 7.64, 3.37], [0.81, 10.41, 8.76], [0.99, 1.45, 8.3], [7.79, 8.16, 10.56], [6.65, 11.13, 2.77], [5.21, 2.27, 10.07], [11.23, 4.71, 2.51], [10.49, 0.48, 9.66], [8.76, 0.91, 6.96], [11.36, 9.54, 1.88], [5.95, 3.06, 6.1], [3.03, 4.82, 5.34], [4.17, 7.18, 4.84], [5.06, 4.76, 3.76], [3.25, 9.59, 4.54], [1.0, 6.34, 5.12], [0.33, 4.83, 11.48], [3.72, 1.04, 0.32], [5.26, 8.62, 10.93], [6.47, 6.5, 0.45], [7.73, 4.86, 6.52], [11.01, 0.55, 2.32], [11.28, 1.48, 6.16], [5.92, 4.4, 8.3], [1.46, 11.27, 6.57], [9.18, 11.03, 0.08], [9.06, 7.47, 8.35], [8.46, 1.39, 2.36], [5.52, 11.22, 10.57], [10.31, 2.61, 3.66], [9.64, 8.02, 5.86]], "P": [[1.21, 1.24, 6.74], [1.5, 5.02, 5.5], [1.72, 9.42, 4.49], [3.29, 5.89, 0.73], [9.3, 11.14, 10.18], [6.24, 4.32, 6.77], [1.44, 4.87, 10.36], [11.54, 4.89, 7.96]], "Si": [[6.87, 1.1, 2.28], [4.6, 9.92, 10.26], [6.31, 3.27, 9.44], [6.08, 4.97, 0.4], [10.03, 0.42, 6.09], [6.6, 8.07, 0.09], [0.03, 8.09, 2.55], [6.25, 3.76, 3.24], [10.26, 7.55, 7.27], [8.34, 5.09, 4.99], [5.2, 1.12, 11.21], [6.89, 9.54, 2.88], [4.63, 8.73, 4.85], [0.63, 5.4, 1.44], [4.41, 5.59, 4.98], [7.59, 0.87, 8.06], [0.46, 9.95, 7.19], [2.52, 11.53, 0.08], [0.53, 10.92, 2.33], [8.3, 8.64, 9.13], [0.55, 0.32, 9.37], [10.94, 4.02, 3.94], [9.8, 1.18, 3.2], [9.03, 7.88, 4.37], [5.82, 9.97, 7.61]]}}, "density": {"method": "The volume that VASP's r²SCAN+rVV10 gave after the learned potential's quench.", "known_error": "It was 4% from the measured density (root mean square) in 45 oxide glasses and dense films.", "g_per_cm3": 2.23}, "thermal_conductivity": {"method": "Calculated by the harmonic theory of Allen and Feldman, in r²SCAN+rVV10 without spin, by our plane-wave PAW DFT code. That relaxed the cell's atoms again at its volume, to 0.003 eV/Å, and found its force constants by perturbation theory, at 500 eV and Γ. They were interpolated to 4×4×4 wavevectors, with the long-ranged forces of the Born charges. A mode's diffusivity sums its couplings to the others by the heat flux, and we gave that sum's delta function a Gaussian's standard deviation of 1.5 meV, which is four spacings of the lower half of the modes. The modes have Bose–Einstein statistics, and the structure is frozen at every temperature. Anharmonicity, the long free paths of sound waves, any electrons' heat and a film's interfaces are left out.", "known_error": "It usually reads low, and it failed its check on films. For about 55 bulk oxide glasses at room temperature, it gave a median 0.8 of the measured value, and 0.65 to 1.1 for eight in ten. About a quarter of those were measured as diffusivities, which we multiplied by our own heat capacities. For 19 oxide and nitride films the median was 0.8 too, but that range was 0.5 to 1.6, and it predicted the changes between one laboratory's films no better than assuming none. In–Zn and In–Ga–Zn oxides read 0.45 to 0.75, and no oxide of Hf or Zr could be checked. Other temperatures are nearly unchecked, and the cold values can be much lower still, as Si₃N₄'s was at 100 K.", "at_300_k_w_per_m_k": 0.89, "along_x_y_and_z_at_300_k_w_per_m_k": [0.871, 0.831, 0.968], "by_temperature_w_per_m_k": {"100 K": 0.466, "150 K": 0.633, "200 K": 0.747, "250 K": 0.829, "300 K": 0.89, "400 K": 0.975, "500 K": 1.03, "600 K": 1.06}}, "dielectric_response": {"method": "Perturbation theory in r²SCAN+rVV10 by our DFT code, on a shifted 2×2×2 mesh, with the ions' part from the harmonic modes at Γ. One soft mode can dominate that part in a cell.", "known_error": "These weren't themselves checked against measurements. In 356 oxide cells both constants were a median 2% above those of a method in VASP, whose static constant erred by about 25% against measured oxides. That one was 1.6 to 1.8 times too high for five of nine films with much La or Zr, and only 0.4 to 0.6 of the four highest measured constants, those of Nb₂O₅, SrTa₂O₆, LaLuO₃ and a bismuth borate.", "electronic_dielectric_constant": 2.15, "static_dielectric_constant": 3.94, "mean_born_charges_e": {"O": -1.56, "P": 3.31, "Si": 3.3}}, "run_times": ["r²SCAN+rVV10 relaxation, perturbation theory with a field and Allen–Feldman sums in our DFT code (103 atoms): 443 s on 16 vCPUs (AMD EPYC)."]}